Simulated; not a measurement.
{"formula": "Na4Bi3InTe8", "space_group": "R-3m", "property": "orbital make-up of the electronic states", "method": {"name": "r²SCAN+rVV10, with Löwdin's projections of the states", "program": "our DFT code", "known_error": "In our tests on 61 crystals, our DFT code and VASP agreed within 0.05 eV on a centre and 1 point on a share nine times in ten, but another choice of orbitals often changes a share by 10 to 60% of itself, and typically moves a centre by 0.1 eV, or by 0.3 for an early metal's d and 0.7 for a metal's p."}, "notes": ["Our DFT code projects the states on free atoms' orbitals, made orthogonal by Löwdin's method, and our own script averages over energy, so counts and shares are approximate.", "A shell's centre is the mean energy of the middle 80% of its filled states, over all its element's atoms, and its marks are the means around their 10% and 90% points. Its count includes its share of the bonds, so a formally empty shell has one too.", "Energies are from the valence-band top, and states are counted down to −17 eV. A shell may have gaps between its marks, so its centre is a mean and needn't be a level. Weight in a distant band can pull a mark far out, and the centre too.", "The shares of the highest filled and the lowest empty state are means over any states that are degenerate with them. Those within 0.3 eV can differ, since a flatter band nearby can outweigh that state.", "The rest of the states lies in shells that aren't named, such as most elements' outer s, or in no orbital, as between the atoms. Most metals' empty p shells aren't projected on, so their neighbours' counts and shares take in part of that weight.", "These states are calculated without spin–orbit coupling, which would split Bi 6p, In 5p and Te 5p, and could mix or swap the make-up of the band edges.", "The remaining notes are on the crystal's structure and ground state.", "The ground state's two gaps alone don't show whether spin–orbit coupling has inverted the bands.", "Without spin–orbit coupling, the gap in r²SCAN+rVV10 of a compound of Pb, Bi or Po can be far wider than the real one, as it is in PbTe and Bi₂Te₃."], "structure": {"cell": {"a": 8.815, "c": 22.571}, "sites": [["Na", "3a", 0, 0, 0], ["Na", "9e", 0.5, 0, 0], ["Bi", "9d", 0.5, 0, 0.5], ["In", "3b", 0, 0, 0.5], ["Te", "6c", 0, 0, 0.2474], ["Te", "18h", 0.1611, 0.8389, 0.5782]], "relaxed_in": "r²SCAN+rVV10", "starting_structure": "a calculated one from the Alexandria database"}, "values": {"filled_shells": {"Bi 6s": {"electrons_per_atom": 2.0, "centre_eV": -10.23, "lower_mark_eV": -12.3, "upper_mark_eV": -3.7}, "Bi 6p": {"electrons_per_atom": 2.5, "centre_eV": null, "lower_mark_eV": null, "upper_mark_eV": -1.5}, "In 5s": {"electrons_per_atom": 1.1, "centre_eV": -5.3, "lower_mark_eV": -10.2, "upper_mark_eV": -4.2}, "In 5p": {"electrons_per_atom": 1.7, "centre_eV": null, "lower_mark_eV": null, "upper_mark_eV": -1.3}, "Te 5s": {"electrons_per_atom": 1.8, "centre_eV": -10.14, "lower_mark_eV": -11.5, "upper_mark_eV": -7.7}, "Te 5p": {"electrons_per_atom": 4.6, "centre_eV": -1.59, "lower_mark_eV": -3.7, "upper_mark_eV": -0.3}}, "shares_within_0.3_eV_of_the_valence_band_top_percent": {"Te 5p": 90, "Bi 6s": 7, "Bi 6p": 1, "the rest": 2}, "shares_within_0.3_eV_of_the_conduction_band_bottom_percent": {"In 5s": 37, "Te 5p": 34, "Te 5s": 7, "In 5p": 1, "the rest": 21}, "shares_of_the_highest_filled_state_percent": {"Te 5p": 88, "Bi 6s": 10, "the rest": 1}, "shares_of_the_lowest_empty_state_percent": {"In 5s": 40, "Te 5p": 26, "Te 5s": 8, "the rest": 26}}, "ground_state": {"method": "r²SCAN+rVV10", "program": "our DFT code", "energy_above_hull_meV_per_atom": 12, "magnetic_order": "none"}, "notes_on_the_results": {"notes": ["Part of Bi 6p lies far down, among the s bands, which pull its lower mark down to −8.6 eV, and can pull its centre too, which comes out at −3.27 eV, so neither is given as a value.", "Part of In 5p lies far down, among the s bands, which pull its lower mark down to −10.9 eV, and can pull its centre too, which comes out at −4.42 eV, so neither is given as a value."]}, "run_times": {"this_property": ["Our DFT code, r²SCAN+rVV10 single point with density of states (16 atoms, 4×4×4 k-mesh, 8×8×8 k-mesh for the density of states): 48 s on 16 vCPUs (Intel Xeon)."]}}